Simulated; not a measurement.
{"formula": "LiBiSe2", "space_group": "R-3m", "property": "refractive index and optical absorption", "method": {"name": "r²SCAN by independent particles, moved to HSE06's gap, without excitons, local fields, phonons or spin–orbit coupling", "program": "dft", "known_error": "In our test on PbTe, whose gap spin–orbit coupling nearly closes, this method falsely made it a solar cell of 28% efficiency."}, "notes": ["If p, d or f levels of Bi form a band edge, spin–orbit coupling mixes them, which can brighten a weak or forbidden transition, though not one that parity forbids, and can shrink the spread between polarisations.", "The onsets share the error of HSE06's gap. In our tests on 56 compounds of Tl, Pb or Bi, HSE06 without spin–orbit coupling missed the measured gap by 0.5 eV on average, and was usually too wide.", "Coordinates of k are in the reciprocal axes of the conventional cell.", "The remaining notes are on the crystal's structure and ground state.", "Without spin–orbit coupling, the gap in r²SCAN of a compound of Pb, Bi or Po can be far wider than the real one, as it is in PbTe and Bi₂Te₃.", "With spin–orbit coupling a gap in r²SCAN is usually too narrow, so it needn't be nearer the real one than the gap without."], "caution": "Some of these results are doubtful; see the notes after them.", "values": {"refractive_index_at_long_wavelengths": 3.38, "electronic_permittivity": 11.4, "refractive_index_at_589_nm": 4.11, "refractive_index_at_589_nm_by_polarisation": {"across c": 4.22, "along c": 3.89}, "birefringence_at_long_wavelengths": 0.121, "birefringence_at_589_nm": 0.333, "abbe_number": null, "onset_of_direct_absorption_at_1_per_μm_eV": 2.02, "onset_above_band_gap_eV": 0.45, "onset_of_direct_absorption_at_10_per_μm_eV": 2.49, "direct_absorption_at_589_nm_per_μm": 1.3, "efficiency_of_an_ideal_solar_cell_0.5_μm_thick_by_direct_absorption_percent": 20.6}, "structure": {"cell": {"a": 4.119, "c": 19.864}, "sites": [["Li", "3a", 0, 0, 0], ["Bi", "3b", 0, 0, 0.5], ["Se", "6c", 0, 0, 0.2542]], "relaxed_in": "r²SCAN", "starting_structure": "a calculated one from the Alexandria database"}, "ground_state": {"method": "r²SCAN", "program": "dft", "energy_above_hull_meV_per_atom": 0, "magnetic_order": "none"}, "notes_on_the_results": {"notes": ["Spin–orbit coupling takes much of HSE06's gap, so this spectrum, which lacks it, may be far from the real one.", "Every transition is moved up by 0.18 eV, which makes the least direct gap 1.58 eV, as in HSE06. That is also its band gap, to within 0.02 eV.", "The transition across r²SCAN's least direct gap, at the zone-boundary point k = (0, 0, 1.5), is weak: its Kane energy 2|p|²/m is 0.85 eV, as a mean over polarisations (0.00 across c and 2.6 along c). The first transition at that point whose mean Kane energy is 1 eV or more lies 0.86 eV higher.", "Direct absorption that is under 1 per μm, but can still matter in a thick piece, begins at the least direct gap of 1.58 eV.", "Some polarisation reaches 1 per μm at 1.67 eV, and at 2.16 eV all of them do, a spread of 0.49 eV. By axis, it is first reached at 2.16 eV across c and 1.67 eV along c.", "Up to 9 eV, the mean ε₂, smoothed by 0.1 eV, has peaks of 34 at 3.6 eV, 4.4 at 6.7 eV and 5.4 at 8.4 eV.", "Light of 589 nm lies above the direct gap, so the index there is the real part of a complex one, which we haven't tested and which can change fast with the wavelength. The mean index rises by 0.7819 from 656 to 486 nm, for an Abbe number of 4.0, which doesn't count, since the crystal absorbs at or near those wavelengths.", "Sunlight (AM1.5G) offers 26.5 mA/cm² above the band gap of 1.57 eV, of which a film 500 nm thick on a mirror, with no reflection at its front, absorbs 17.8. With only the radiative loss of a perfect absorber with that gap, a film's efficiency would be 20.6%.", "Spin–orbit coupling, which is left out, narrows the least direct gap by 0.73 eV, and may move the onsets by as much. The absorption at 589 nm could then be much stronger. A solar cell's efficiency could be far from this one.", "The remaining notes are on the crystal's structure and ground state.", "Learned potentials relaxed some other structures of this formula and put them higher, and DFT didn't calculate them, so one may still be lower."]}, "run_times": {"this_property": ["HSE06 single point with band energies (4 atoms, 196 k-points, bands at 3 k-points): 15 s on 16 vCPUs (AMD EPYC).", "r²SCAN single point with independent-particle optics (4 atoms, 196 k-points, 44 bands, k·p interpolation between the k-points): 12 s on 4 vCPUs (AMD EPYC).", "r²SCAN single point with independent-particle optics (4 atoms, 196 k-points, 1 k-point for the optics, 7 empty bands): 5 s on 4 vCPUs (AMD EPYC).", "Together these used 5.1 vCPU-minutes."]}}